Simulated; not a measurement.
{"material": "amorphous SiO₂/largely crystalline HfO₂ with an oxide layer of 75% Tb and 25% Ca", "family": "dipole layers between amorphous silica and largely crystalline hafnia", "design": {"dopant": "Tb", "codopant": "Ca", "share": 25}, "added_cations_1e14_per_cm2": {"Ca": 1.81, "Tb": 5.44}, "method": "Learned potentials made this structure. NEP89 quenched the two films, and PET-MAD relaxed them, and then, with every mass set to 25 u, melted the middle of the stack at 5000 K, held it at 3200 K for 4.5 ps, cooled it to 1400 K in 9 ps and then to 100 K, and relaxed it. r²SCAN in our DFT code at 500 eV (PAW, Γ point, dipole correction) then relaxed it for up to 12 steps, towards 0.12 eV/Å. Atoms tagged 0 stayed where the potentials put them, and those tagged 2 moved as one body. The undoped stacks' and crystalline oxides' values were calculated beforehand in our DFT code, with the same PAW files. A threshold shift is the vacuum step of a blank, which is the same stack with a layer of HfO₂, less this stack's. The learned potential is poor for open 4f shells, so it melted Y in place of Tb, and only the DFT relaxation tells the two apart. There Tb is trivalent, with its 4f electrons held in the core, so their levels are left out of the gap.", "check_against_measurements": "This method missed its check: for six elements, differences between mean shifts were 0.32 V off, where 0.25 was allowed and predicting no change gives 0.44. That supports a large change's direction, and not its size. The other quantities are unchecked. No measured shift was compared for Ca. No measured shift was compared for Tb.", "limits": "There is no silicon channel, gate metal or fixed charge, and the layer was put at the interface by hand. The potentials have no explicit long-range electrostatics. PET-MAD's energies favour large dipoles more than r²SCAN's do, so it probably exaggerates differences between layers. The slab's free faces can set its gap. The melt's height is fixed by an assumed volume for each oxide, which the added thickness mostly repeats.", "note": "This is one small glass. Its step scatters from glass to glass by 0.6 to 1.2 V, depending on the layer, so only the mean of many is a prediction. A state's shares are as our DFT code divides it among the atoms, and another division would give other shares.", "caution": "Some of these results are doubtful; see the notes after them.", "zero_of_the_shifts": "The blank only adds HfO₂ to HfO₂, which should shift nothing, yet its vacuum step lies 0.26 ± 0.05 V from that of the stack with no layer, for an unknown cause. So the zero of these shifts is unsure by about that much, and those from the blank were mostly more negative than the measured ones.", "threshold_shift_of_all_cells_V": {"mean": -0.544, "standard_error": 0.074, "cells": 127, "mean_from_the_stack_with_no_layer": -0.282}, "r2SCAN": {"vacuum_step_hafnia_less_silica_eV": -0.705, "slab_gap_eV": 3.724, "highest_filled_state_shares": {"Si": 0.0, "O": 0.95, "Hf": 0.05, "Tb": 0.0, "Ca": 0.0}, "lowest_empty_state_shares": {"Si": 0.0, "O": 0.52, "Hf": 0.48, "Tb": 0.0, "Ca": 0.0}, "threshold_shift_V": -0.455, "largest_force_left_eV_per_angstrom": 0.064, "dopants": {"Ca": {"effective_coordination_number": 5.51, "oxygen_bond_angstrom": 2.426, "share_of_its_oxygens_on_Si": 0.8, "share_of_its_oxygens_on_Hf": 0.3}, "Tb": {"effective_coordination_number": 5.41, "oxygen_bond_angstrom": 2.299, "share_of_its_oxygens_on_Si": 0.52, "share_of_its_oxygens_on_Hf": 0.52}}, "Si_O_Si_bridges": 41, "oxygens_on_one_Si": 14, "O_O_bonds": 0}, "structure_from_the_learned_potentials": {"cell_angstrom": [10.5, 10.5, 29.0], "elements": "Si Si O O Si O Si O Si Si O O O O O O Si O O Si O O Si O O O O O Si O O O O Si O O Si Si O O Si O Si Si O O Si Si O O O O O O Si O O O O O O O Si O O Si O Si Si O O Si O O O O O O Hf O Hf O O O Hf O O O O O O O Hf O O Hf O O O Hf O Hf Hf Hf Hf O Hf O Hf Hf O Hf O O O O O Hf O O Hf Hf O O Hf Hf O O O O O O O O O Hf Hf O O O Hf O Hf Hf O O Tb Tb O O Ca O O Tb O O Tb O O Ca Tb O Tb", "tags": "0101000011100001110111100100111111100110000111000101011000111001111011102221111221112111112212221111212212212112212121122121211112111222112111121111111111111111111", "positions_angstrom": [[4.026, 0.804, 6.094], [9.266, 3.229, 14.167], [7.85, 9.579, 5.248], [7.371, 7.175, 9.802], [6.425, 9.243, 6.006], [7.815, 1.216, 8.462], [9.622, 6.257, 5.923], [5.628, 2.714, 8.741], [5.01, 8.374, 12.889], [2.614, 2.548, 10.642], [1.108, 5.654, 11.61], [0.784, 2.546, 5.403], [5.471, 4.987, 5.454], [0.204, 5.222, 5.223], [9.85, 6.064, 7.542], [4.225, 9.206, 11.669], [6.995, 2.071, 9.588], [2.294, 9.985, 9.672], [6.724, 6.075, 7.515], [6.84, 5.872, 9.056], [10.303, 4.398, 9.631], [1.7, 2.813, 11.914], [8.817, 4.248, 10.286], [9.876, 7.841, 5.576], [8.093, 5.905, 5.414], [5.4, 6.882, 12.35], [2.8, 4.302, 5.342], [1.184, 4.244, 7.416], [8.519, 8.034, 10.512], [6.352, 1.27, 10.89], [1.494, 6.324, 9.133], [1.995, 1.958, 9.272], [5.404, 3.644, 11.812], [4.667, 4.039, 9.042], [5.417, 5.357, 9.665], [3.598, 0.368, 7.627], [8.024, 10.09, 8.371], [1.008, 6.916, 10.562], [8.25, 8.053, 12.087], [4.524, 2.376, 5.938], [1.084, 0.961, 5.706], [5.212, 10.276, 5.622], [9.383, 9.387, 5.818], [8.884, 7.711, 13.547], [8.509, 5.167, 11.544], [3.391, 3.909, 10.08], [1.238, 4.073, 5.804], [2.177, 0.593, 8.416], [4.113, 4.438, 7.595], [8.963, 3.696, 15.731], [6.049, 7.687, 5.607], [6.232, 9.263, 13.561], [2.629, 0.649, 5.226], [8.32, 9.521, 9.866], [5.234, 2.041, 11.858], [6.734, 9.429, 7.608], [9.28, 9.691, 7.423], [1.032, 0.646, 7.294], [7.86, 4.655, 9.048], [8.264, 2.723, 10.42], [10.055, 7.558, 10.304], [10.432, 10.447, 5.125], [4.257, 4.004, 6.038], [4.057, 8.161, 14.223], [1.321, 9.978, 15.634], [0.666, 5.647, 13.182], [2.095, 5.777, 13.954], [0.467, 5.274, 8.436], [2.674, 9.476, 11.201], [10.429, 7.12, 13.316], [1.91, 10.171, 12.463], [6.55, 6.152, 5.921], [5.384, 9.801, 23.063], [7.849, 8.382, 21.721], [2.834, 9.925, 23.176], [10.355, 4.374, 13.703], [6.102, 1.947, 17.525], [0.098, 1.328, 21.138], [3.231, 4.673, 15.422], [10.357, 9.952, 23.22], [9.685, 1.378, 22.867], [2.362, 8.322, 17.758], [0.169, 8.214, 21.238], [8.098, 6.474, 14.282], [9.452, 4.716, 22.734], [4.873, 4.769, 14.345], [7.328, 1.425, 15.388], [6.777, 10.169, 19.51], [7.437, 4.373, 17.659], [10.311, 4.877, 20.964], [2.945, 6.582, 23.104], [7.874, 4.53, 21.55], [5.231, 1.411, 19.231], [0.449, 3.041, 23.013], [8.318, 6.408, 23.194], [6.605, 9.986, 21.494], [9.23, 2.767, 18.893], [5.357, 8.261, 17.923], [4.164, 3.166, 19.324], [2.679, 4.628, 18.655], [5.413, 1.326, 21.258], [7.434, 8.408, 18.407], [4.088, 8.264, 22.615], [1.778, 3.037, 21.488], [8.074, 2.32, 17.117], [2.601, 8.291, 21.201], [1.49, 9.988, 21.57], [1.412, 3.225, 19.497], [4.14, 1.078, 22.867], [0.42, 1.496, 18.859], [1.591, 6.29, 19.455], [9.511, 8.057, 22.772], [0.258, 6.468, 23.076], [7.218, 6.261, 19.62], [2.679, 4.829, 21.26], [1.879, 5.405, 16.967], [5.666, 1.768, 23.875], [5.668, 4.592, 18.919], [1.844, 1.627, 17.475], [8.536, 2.988, 23.576], [6.814, 6.356, 21.677], [8.63, 5.788, 16.366], [7.924, 0.898, 22.146], [9.676, 5.616, 18.149], [4.208, 4.965, 22.769], [0.611, 7.08, 17.872], [9.521, 8.396, 18.263], [5.189, 8.31, 20.863], [4.135, 6.071, 19.035], [3.365, 3.042, 22.938], [1.239, 10.267, 19.437], [7.464, 9.571, 16.828], [6.76, 3.184, 19.857], [5.437, 6.794, 23.051], [2.618, 1.173, 21.346], [1.572, 6.492, 21.506], [8.639, 4.509, 19.544], [3.967, 10.37, 18.896], [5.897, 4.321, 23.555], [5.306, 5.071, 21.084], [2.605, 10.365, 17.232], [7.254, 7.022, 16.842], [3.901, 8.098, 19.157], [6.726, 2.835, 22.636], [9.932, 1.751, 14.008], [4.244, 0.106, 16.059], [9.622, 9.56, 16.282], [5.657, 8.834, 15.782], [3.811, 1.574, 11.205], [8.978, 9.19, 14.207], [1.838, 8.363, 14.168], [7.875, 3.179, 13.382], [10.21, 7.127, 16.039], [5.087, 2.053, 15.493], [9.596, 0.966, 17.32], [2.093, 7.916, 11.209], [1.582, 1.487, 13.68], [4.288, 4.279, 17.103], [2.921, 2.796, 14.885], [3.707, 5.334, 12.071], [7.616, 0.662, 13.452], [5.466, 1.464, 13.347], [6.759, 5.101, 12.931]]}, "structure_after_r2SCAN": {"cell_angstrom": [10.5, 10.5, 29.0], "elements": "Si Si O O Si O Si O Si Si O O O O O O Si O O Si O O Si O O O O O Si O O O O Si O O Si Si O O Si O Si Si O O Si Si O O O O O O Si O O O O O O O Si O O Si O Si Si O O Si O O O O O O Hf O Hf O O O Hf O O O O O O O Hf O O Hf O O O Hf O Hf Hf Hf Hf O Hf O Hf Hf O Hf O O O O O Hf O O Hf Hf O O Hf Hf O O O O O O O O O Hf Hf O O O Hf O Hf Hf O O Tb Tb O O Ca O O Tb O O Tb O O Ca Tb O Tb", "tags": "0101000011100001110111100100111111100110000111000101011000111001111011102221111221112111112212221111212212212112212121122121211112111222112111121111111111111111111", "positions_angstrom": [[4.026, 0.804, 6.094], [9.164, 3.31, 14.101], [7.85, 9.579, 5.248], [7.375, 7.168, 9.742], [6.425, 9.243, 6.006], [7.815, 1.216, 8.462], [9.622, 6.257, 5.923], [5.628, 2.714, 8.741], [4.919, 8.409, 12.823], [2.595, 2.56, 10.611], [1.048, 5.678, 11.557], [0.784, 2.546, 5.403], [5.471, 4.987, 5.454], [0.204, 5.222, 5.223], [9.85, 6.064, 7.542], [4.183, 9.254, 11.593], [6.999, 2.074, 9.578], [2.244, 9.974, 9.637], [6.724, 6.075, 7.515], [6.851, 5.845, 9.043], [10.306, 4.383, 9.616], [1.766, 2.868, 11.926], [8.816, 4.236, 10.253], [9.876, 7.841, 5.576], [8.093, 5.905, 5.414], [5.251, 6.899, 12.306], [2.8, 4.302, 5.342], [1.184, 4.244, 7.416], [8.494, 8.038, 10.475], [6.364, 1.262, 10.878], [1.485, 6.344, 9.11], [1.951, 1.96, 9.256], [5.358, 3.631, 11.72], [4.667, 4.036, 9.043], [5.434, 5.345, 9.664], [3.598, 0.368, 7.627], [8.024, 10.09, 8.371], [0.984, 6.952, 10.527], [8.155, 8.033, 12.028], [4.524, 2.376, 5.938], [1.084, 0.961, 5.706], [5.212, 10.276, 5.622], [9.383, 9.387, 5.818], [8.808, 7.768, 13.487], [8.478, 5.193, 11.469], [3.359, 3.921, 10.033], [1.238, 4.073, 5.804], [2.177, 0.593, 8.416], [4.113, 4.438, 7.595], [8.862, 3.821, 15.648], [6.049, 7.687, 5.607], [6.158, 9.286, 13.468], [2.629, 0.649, 5.226], [8.303, 9.536, 9.865], [5.19, 2.031, 11.772], [6.734, 9.429, 7.608], [9.28, 9.691, 7.423], [1.032, 0.646, 7.294], [7.86, 4.613, 9.002], [8.272, 2.713, 10.419], [10.032, 7.588, 10.265], [10.432, 10.447, 5.125], [4.257, 4.004, 6.038], [3.941, 8.255, 14.149], [1.208, 10.235, 15.432], [0.581, 5.709, 13.117], [2.009, 5.868, 13.887], [0.467, 5.274, 8.436], [2.626, 9.507, 11.172], [10.346, 7.177, 13.233], [1.856, 10.221, 12.412], [6.55, 6.152, 5.921], [5.218, 10.043, 22.927], [7.683, 8.624, 21.584], [2.668, 10.166, 23.04], [10.28, 4.428, 13.625], [5.948, 2.172, 17.385], [-0.064, 1.57, 21.002], [3.099, 4.802, 15.362], [10.191, 10.194, 23.083], [9.519, 1.62, 22.73], [2.206, 8.554, 17.572], [-0.004, 8.439, 21.101], [8.013, 6.533, 14.21], [9.286, 4.957, 22.597], [4.776, 4.697, 14.276], [7.255, 1.534, 15.293], [6.616, 10.416, 19.373], [7.303, 4.586, 17.515], [10.162, 5.112, 20.831], [2.779, 6.824, 22.968], [7.707, 4.772, 21.413], [5.076, 1.644, 19.09], [0.283, 3.283, 22.877], [8.152, 6.649, 23.058], [6.439, 10.228, 21.357], [9.088, 2.99, 18.772], [5.208, 8.476, 17.829], [4.014, 3.396, 19.201], [2.536, 4.869, 18.568], [5.247, 1.568, 21.121], [7.271, 8.608, 18.307], [3.922, 8.506, 22.478], [1.612, 3.279, 21.351], [7.943, 2.49, 17.018], [2.435, 8.533, 21.064], [1.324, 10.23, 21.434], [1.264, 3.454, 19.361], [3.974, 1.32, 22.731], [0.267, 1.708, 18.746], [1.479, 6.567, 19.324], [9.344, 8.299, 22.635], [0.092, 6.709, 22.939], [7.073, 6.504, 19.478], [2.513, 5.071, 21.123], [1.739, 5.579, 16.862], [5.5, 2.01, 23.739], [5.523, 4.829, 18.777], [1.664, 1.834, 17.343], [8.37, 3.229, 23.439], [6.648, 6.598, 21.54], [8.474, 5.957, 16.271], [7.758, 1.139, 22.009], [9.552, 5.814, 18.032], [4.042, 5.207, 22.632], [0.449, 7.297, 17.745], [9.367, 8.586, 18.152], [5.018, 8.556, 20.725], [4.005, 6.319, 18.933], [3.198, 3.284, 22.802], [1.086, 10.473, 19.309], [7.332, 9.753, 16.722], [6.62, 3.42, 19.71], [5.271, 7.036, 22.915], [2.452, 1.415, 21.21], [1.406, 6.734, 21.37], [8.498, 4.726, 19.422], [3.815, 10.606, 18.734], [5.73, 4.562, 23.419], [5.156, 5.29, 20.956], [2.47, 10.6, 17.085], [7.131, 7.224, 16.727], [3.716, 8.316, 19.029], [6.56, 3.077, 22.499], [9.813, 1.824, 13.95], [4.092, 0.353, 15.906], [9.479, 9.752, 16.167], [5.482, 9.085, 15.691], [3.806, 1.554, 11.063], [8.899, 9.275, 14.079], [1.716, 8.459, 14.108], [7.775, 3.264, 13.312], [10.084, 7.345, 15.913], [5.02, 2.307, 15.309], [9.446, 1.14, 17.245], [2.046, 7.944, 11.207], [1.486, 1.505, 13.738], [4.185, 4.556, 17.037], [2.774, 2.928, 14.893], [3.591, 5.287, 12.048], [7.548, 0.716, 13.348], [5.38, 1.475, 13.267], [6.678, 5.164, 12.81]]}, "notes_on_the_results": {"known_limit": "Where our DFT code holds a lanthanide's 4f shell in the core, it uses pslibrary's PAW files with an added f projector. That projector was set by agreement with VASP, so a repeat in VASP isn't wholly independent. "}, "run_times": ["melt and quench of 2 cells with the learned potential PET-MAD, 64 runs (163 atoms): 2,043 to 5,479 s each on 4 vCPUs (AMD EPYC, Intel Xeon).", "r²SCAN relaxation in our DFT code, 127 runs (163 atoms): 131 to 1,026 s each on 16 vCPUs (AMD EPYC, Intel Xeon).", "HSE06 single point in our DFT code, 4 runs (163 atoms): 568 to 912 s each on 16 vCPUs (AMD EPYC, Intel Xeon)."]}